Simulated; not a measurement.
{"formula": "Mg3TaPt12", "space_group": "P4/mmm", "property": "orbital make-up of the electronic states", "method": {"name": "r²SCAN, with Löwdin's projections of the states", "program": "our DFT code", "known_error": "In our tests on 61 crystals, our DFT code and VASP agreed within 0.05 eV on a centre and 1 point on a share nine times in ten, but another choice of orbitals often changes a share by 10 to 60% of itself, and typically moves a centre by 0.1 eV, or by 0.3 for an early metal's d and 0.7 for a metal's p."}, "notes": ["Our DFT code projects the states on free atoms' orbitals, made orthogonal by Löwdin's method, and our own script averages over energy, so counts and shares are approximate.", "A shell's centre is the mean energy of the middle 80% of its filled states, over all its element's atoms, and its marks are the means around their 10% and 90% points. Its count includes its share of the bonds, so a formally empty shell has one too.", "Energies are from the Fermi level, and states are counted down to −12 eV, or −17 for Ta 5d. A shell may have gaps between its marks, so its centre is a mean and needn't be a level. Weight in a distant band can pull a mark far out, and the centre too.", "Densities of states are of both spins, and are converged to about 5%, except beside narrow peaks and in dips. Those at the Fermi level are averaged over about 0.1 eV, so beside a steep edge they take in its tail.", "The rest of the states lies in shells that aren't named, such as most elements' outer s, or in no orbital, as between the atoms. Most metals' empty p shells aren't projected on, so their neighbours' counts and shares take in part of that weight.", "These states are calculated without spin–orbit coupling, which would split Pt 5d and Ta 5d."], "structure": {"cell": {"a": 3.942, "c": 15.721}, "sites": [["Mg", "1a", 0, 0, 0], ["Mg", "2g", 0, 0, 0.2467], ["Ta", "1b", 0, 0, 0.5], ["Pt", "1c", 0.5, 0.5, 0], ["Pt", "1d", 0.5, 0.5, 0.5], ["Pt", "2h", 0.5, 0.5, 0.2501], ["Pt", "4i", 0, 0.5, 0.1244], ["Pt", "4i", 0, 0.5, 0.3769]], "relaxed_in": "r²SCAN", "starting_structure": "a calculated one from the Alexandria database"}, "values": {"filled_shells": {"Ta 5d": {"electrons_per_atom": 3.8, "centre_eV": -4.08, "lower_mark_eV": -6.8, "upper_mark_eV": -0.9}, "Pt 5d": {"electrons_per_atom": 9.0, "centre_eV": -3.47, "lower_mark_eV": -5.9, "upper_mark_eV": -1.1}}, "states_at_the_fermi_level_per_eV_per_atom": 0.72, "mean_states_per_eV_per_atom_in_ranges_from_the_fermi_level": {"−1.5 to 0 eV": 0.8, "−0.3 to 0 eV": 0.73, "0 to 0.3 eV": 0.61, "0 to 1.5 eV": 0.32}, "shares_at_the_fermi_level_percent": {"Pt 5d": 81, "Ta 5d": 3, "the rest": 16}, "states_at_the_fermi_level_per_eV_per_atom_of_its_element": {"Ta 5d": 0.29, "Pt 5d": 0.78}}, "ground_state": {"method": "r²SCAN", "program": "our DFT code", "energy_above_hull_meV_per_atom": 4, "magnetic_order": "none"}, "notes_on_the_results": {"notes": ["Within 1.5 eV of the Fermi level the density of states, per eV and atom and averaged over about 0.1 eV, is highest (1.42) at the lower end of that range. Within 1.5 eV of the Fermi level it is lowest (0.13) at +0.75 eV."]}, "run_times": {"this_property": ["Our DFT code, r²SCAN single point with density of states (16 atoms, 243 k-points, 1,445-point k-mesh for the density of states): 43 s on 16 vCPUs (Intel Xeon)."]}}